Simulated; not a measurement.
{"formula": "MnPO3F·2H2O", "space_group": "P-1", "property": "magnetic ordering temperature, exchange couplings and magnons", "method": {"name": "r²SCAN+U+rVV10 (U = 1.7 eV on Mn) fit to collinear orders' energies, with a classical Monte Carlo", "program": "The DFT code and UppASD 6.0.2", "known_error": "On oxides and fluorides with a U it was mostly too low, and came within a quarter of the measured ordering temperature for 7 of 9 in our first test but only 1 of 11 in a second, where it gave 0.1 to 2 times the measured one, and it was far too high for a ferromagnetic iodide."}, "notes": ["The couplings are from the energies of collinear orders, with the relaxed crystal held. 22 runs were made, in cells of up to 48 atoms. The k-meshes have 24 to 60 points.", "The magnons are from linear spin-wave theory without anisotropy.", "The Curie–Weiss temperature is much rougher than an ordering temperature, and can have the wrong sign where couplings compete.", "A coupling's neighbours are the number of such pairs that an atom of its first site has, on average.", "With the same couplings, quantum spins S would have mean-field and Curie–Weiss temperatures (S + 1)/S times as large as these classical ones.", "With a U the couplings and magnons may still be too strong. Classical spins order too low, which can hide that in the temperature.", "The remaining notes are on the crystal's structure and ground state.", "In our tests on oxides of divalent Mn or Ni, the gap in r²SCAN with a U was mostly too narrow, by up to 1.8 eV.", "r²SCAN+U+rVV10 can choose the wrong magnetic order, or give one to a crystal that really has none."], "caution": "Some of these results are doubtful; see the notes after them.", "values": {"neel_temperature_K": 4.6, "mean_field_temperature_K": 8.1, "curie_weiss_temperature_K": -5.5, "model_keeps_the_order": true, "magnon_bandwidth_meV": 0.94, "fastest_magnon_speed_km_per_s": 0.46, "slowest_magnon_speed_km_per_s": 0.17, "mean_spins_with_what_they_induce_μB": {"Mn": 5.0}, "chief_couplings": [{"pair": "Mn–Mn", "distance_Å": 3.35, "neighbours": 1, "spins": "parallel", "J_meV": 0.31}, {"pair": "Mn–Mn", "distance_Å": 4.88, "neighbours": 1, "spins": "opposed", "J_meV": 0.04}, {"pair": "Mn–Mn", "distance_Å": 5.44, "neighbours": 2, "spins": "parallel", "J_meV": 0.03}, {"pair": "Mn–Mn", "distance_Å": 5.52, "neighbours": 1, "spins": "opposed", "J_meV": -0.92}, {"pair": "Mn–Mn", "distance_Å": 5.66, "neighbours": 2, "spins": "opposed", "J_meV": -0.25}, {"pair": "Mn–Mn", "distance_Å": 5.77, "neighbours": 1, "spins": "opposed", "J_meV": -0.1}, {"pair": "Mn–Mn", "distance_Å": 6.15, "neighbours": 1, "spins": "parallel", "J_meV": -0.04}, {"pair": "Mn–Mn", "distance_Å": 6.46, "neighbours": 2, "spins": "opposed", "J_meV": -0.14}]}, "structure": {"cell": {"a": 5.436, "b": 5.663, "c": 7.891, "alpha": 80.63, "beta": 75.77, "gamma": 71.15}, "sites": [["Mn", "2i", 0.0288, 0.2987, 0.1799], ["H", "2i", 0.2223, 0.5768, 0.4689], ["H", "2i", 0.2334, 0.8397, 0.4803], ["H", "2i", 0.2843, 0.6687, 0.185], ["H", "2i", 0.4691, 0.3926, 0.1965], ["P", "2i", 0.3524, 0.0859, 0.7992], ["O", "2i", 0.1967, 0.6947, 0.5536], ["O", "2i", 0.2057, 0.316, 0.8995], ["O", "2i", 0.2549, 0.86, 0.8679], ["O", "2i", 0.2855, 0.499, 0.2343], ["O", "2i", 0.3482, 0.9725, 0.2346], ["F", "2i", 0.2793, 0.1687, 0.6117]], "relaxed_in": "r²SCAN+U+rVV10 (U = 1.7 eV on Mn)", "starting_structure": "a calculated one from the Materials Project"}, "ground_state": {"method": "r²SCAN+U+rVV10", "program": "dft", "energy_above_hull_meV_per_atom": 10, "magnetic_order": "antiferromagnetic"}, "notes_on_the_results": {"notes": ["They are fitted to E = −Σ J e·e over pairs of unit vectors, so a positive J favours parallel spins. There are 10 couplings, out to 6.7 Å, which take in those of longer bonds. Of the couplings, 2 are too small to tell from none, and taken as none. The fit has no separate term for one bond within that reach. The fit misses the energies by 0.02 meV per spin, where those energies span 1.9 meV per spin. So large a misfit could hide weak couplings that matter, so the results are rough.", "All of one atom's couplings add up to: Mn +2.08 meV. In such a sum each counts as positive where it favours this order. In the model, parallel spins lie 1.7 meV per spin above this order, with the structure held.", "In the model this order is stable against every small turn, so no spiral, canting or other order lies lower."]}, "run_times": {"this_property": ["r²SCAN+U+rVV10 single point, 22 runs (spin-polarised): from 10 s (24 atoms, 60 k-points) to 24 s (48 atoms, 36 k-points) on 16 vCPUs (AMD EPYC), summing to 5.3 min.", "UppASD, classical Heisenberg Monte Carlo temperature scan with the model's ground state and spin waves (4 spins and 22 couplings per cell, supercells of some thousands of spins): 17 s on 16 vCPUs (Intel Xeon).", "Together these used 90 vCPU-minutes."]}}